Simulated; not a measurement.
{"material": "VZn₃ on AlGaN₂(0001)", "family": "contacts to nitride semiconductors", "design": {"semiconductor": "AlGaN2", "face": "(0001)", "contact": "VZn3"}, "name": "VZn₃ on AlGaN₂(0001)", "semiconductor": "AlGaN2", "semiconductor_face": "(0001)", "contact": "VZn3", "contact_structure": "relaxed from COD 1527225", "contact_space_group": "Pm-3m", "spin": "none, so any magnetic order is left out", "terminating_element": null, "segregated_element": null, "method": "Periodic cells of alternating semiconductor and contact, each with two interfaces and its own orientation of the contact, which takes the strain. The learned potential PET-MAD chose each cell's endings and arrangement. Our DFT code then relaxed all but the semiconductor's middle in r²SCAN (PAW, 480 eV). A barrier joins r²SCAN's Fermi level to the bulk's HSE06 band edges through the electrostatic potential in that middle, with spin–orbit coupling in the valence edge. It is the named face's, and the interface energy is the mean of that face's and the opposite one's. The interface energy is against the bulk semiconductor and the strained contact, whose strain energy is the learned potential's, at the chemical potentials given, which are in the middle of any range that is left free, and against the pure element for any added atoms. That with no reservoir has each cell at the potentials that favour it least, of those that the two crystals allow with the difference between the two mixed elements held as given. A relaxation has settled once its forces are under 0.12 eV/Å and the next step promises under 0.03 eV, or once they are under 0.35 eV/Å and two steps have gained under 0.03 eV.", "check_against_measurements": {"summary": "This method failed its comparison with measurements on such contacts. Against published electron barriers of 13 contacts on GaN and AlN, it was 1.16 eV off (root mean square), though studies of n-type and p-type layers differ by more than that among themselves. Within one study, the difference between two contacts was 1.00 eV off, which is worse than the 0.42 eV of predicting none. AlGaN₂, BN, most compounds and interface energies are unchecked. That comparison came before the search was made to favour stoichiometric faces, and a rerun of most of its cases was still worse than predicting none. The calculated gaps of GaN and AlN are 3.15 and 5.61 eV, against a measured 3.43 (Liu et al., MRS Proceedings) and 6.02 (Physical Review B 82, 075208, 2010). So these values are this method's, and aren't known to be a real contact's.", "properties": {}}, "notes": ["across this face the ordered alloy is a stack of pure planes, and each face is tried with only three of its four endings, so which parent compound's layer the contact meets, and a surplus of up to a plane, needn't be a preference", "on this polar face the barrier is rough, as the potential's slope in the semiconductor's middle is followed in a straight line to the face", "every interface is clean and at 0 K; the search lets the outer 3 to 4 Å of each crystal mix, which for a reactive metal can take up most or all of the contact, as that may be only 11 Å thick", "the search is short and can miss the lowest arrangement, and the barriers have no image lowering or band bending", "the k-mesh is shifted to leave out the zone's centre, so states at a band's very edge aren't sampled; a negative barrier means that the Fermi level lies in the band, and its size is rough", "VASP supplied the band edges' small steps from the k-mesh to the true extrema, and the spin–orbit shift", "the two mixed elements' chemical potentials differ as the energies of formation of AlN and GaN do, or as nearly as the contact allows", "in choosing the cells, any more or less N than a stoichiometric face has was priced at whichever end of the semiconductor's range of chemical potentials favours it least", "AlGaN₂ is an ordered crystal, which stands for the alloy with equal parts", "the search could add or remove outer atoms, so the element that meets the contact needn't be the one that usually ends this face"], "caution": "Some of these results are doubtful; see the notes after them.", "electron_barrier_eV": 1.0, "hole_barrier_eV": 3.18, "hse06_band_gap_eV": 4.18, "interface_energy_J_per_m2": 1.06, "interface_energy_with_no_reservoir_J_per_m2": 1.41, "values_are": "means over the cells", "cells_without_a_result": 0, "barrier_standard_error_eV": 0.19, "barrier_standard_error_is": "from the 0.27 eV by which such a contact's cells usually scatter", "chemical_potentials_against_the_elements_eV": {"Al": -2.6, "Ga": -0.65, "N": -0.65, "V": -0.17, "Zn": -0.06}, "cells": [{"contact_face": "(111)", "contact_strains_percent": [1.9, 1.9], "area_angstrom2": 25.7, "formula": "Al12Ga14N27V7Zn21", "electron_barrier_eV": 0.85, "hole_barrier_eV": 3.34, "interface_energy_J_per_m2": 1.05, "rough_electron_barrier_at_the_opposite_face_eV": 2.52, "k_mesh": [6, 6, 1], "largest_force_eV_per_angstrom": 0.089, "relaxation_settled": true, "thickest_mixed_layer_angstrom": 0.2, "contact_atoms": 28, "contact_atoms_over_3.6_angstrom_from_the_semiconductors": 20, "structure_from_the_learned_potential": {"lattice_angstrom": [[0.0, 5.448, 0.0], [-4.718, -2.724, 0.0], [-2.123, -0.292, 38.151]], "species": ["Zn", "Zn", "Zn", "V", "Zn", "Zn", "Zn", "N", "N", "N", "Ga", "Ga", "Ga", "N", "N", "N", "Al", "Al", "Al", "N", "N", "N", "Ga", "Ga", "Ga", "N", "N", "N", "Al", "Al", "Al", "N", "N", "N", "Ga", "Ga", "Ga", "N", "N", "N", "Al", "Al", "Al", "N", "N", "N", "Ga", "Ga", "Ga", "N", "N", "N", "Al", "Al", "Al", "N", "N", "N", "V", "Ga", "Ga", "V", "Zn", "Zn", "Zn", "Zn", "Zn", "Zn", "V", "V", "Zn", "Zn", "Zn", "V", "Zn", "Zn", "Zn", "V", "Zn", "Zn", "Zn"], "cartesian_positions_angstrom": [[-0.853, 0.465, -14.517], [-3.122, -0.976, -14.519], [-0.744, 3.224, -14.522], [-3.147, 1.808, -14.494], [-4.438, 2.59, -12.413], [-3.174, 0.301, -12.414], [-1.827, 2.542, -12.414], [-4.714, -2.724, -10.507], [-1.575, 2.719, -10.508], [-3.149, 0.002, -10.507], [-1.573, 4.539, -9.876], [-0.0, 1.816, -9.865], [-3.146, 1.816, -9.809], [-1.573, 4.538, -7.91], [0.001, 1.815, -7.904], [-3.146, 1.816, -7.877], [-1.567, 2.726, -7.314], [-0.006, 0.002, -7.314], [-3.144, -0.006, -7.314], [-3.146, -0.002, -5.427], [-0.002, 0.001, -5.427], [-1.572, 2.726, -5.427], [-4.719, -0.908, -4.756], [-1.573, 4.541, -4.756], [-3.146, 1.816, -4.76], [-4.718, -0.908, -2.798], [-1.573, 4.54, -2.798], [-3.145, 1.816, -2.798], [-3.145, 0.0, -2.226], [0.0, 0.0, -2.226], [-1.573, 2.724, -2.226], [-3.145, 0.0, -0.334], [0.0, 0.0, -0.334], [-1.573, 2.724, -0.334], [-4.718, -0.908, 0.334], [-1.573, 4.54, 0.334], [-3.145, 1.816, 0.334], [-4.718, -0.908, 2.3], [-1.573, 4.54, 2.3], [-3.145, 1.816, 2.3], [-3.145, 0.0, 2.872], [0.0, 0.0, 2.872], [-1.573, 2.724, 2.872], [-3.15, 0.003, 4.774], [-0.002, 0.002, 4.781], [-1.575, 2.725, 4.782], [-4.717, -0.905, 5.417], [-1.579, 4.545, 5.411], [-3.148, 1.814, 5.417], [-4.709, -0.905, 7.408], [-3.144, 1.806, 7.408], [-1.579, -0.902, 7.401], [-4.716, -2.724, 7.931], [-3.145, 0.0, 7.961], [-1.572, 2.724, 7.927], [-0.03, 5.43, 9.842], [-1.573, 2.751, 9.831], [-3.091, -0.033, 9.939], [-1.547, 4.518, 10.46], [-3.14, 1.843, 10.632], [-0.028, 1.806, 10.638], [-2.986, -0.056, 12.498], [-0.657, 4.069, 12.868], [-3.008, 2.717, 12.925], [-0.608, 1.264, 12.949], [-2.243, 1.284, 14.913], [-4.566, -0.03, 14.991], [-2.239, 4.058, 15.006], [-4.62, 2.61, 15.11], [-0.517, 4.3, 17.13], [-2.91, 0.161, 17.152], [-2.891, 2.853, 17.139], [-0.575, 1.517, 17.127], [-2.123, 1.508, 19.315], [-4.474, -2.559, 19.312], [-4.482, 0.149, 19.293], [-2.121, -1.209, 19.297], [-3.691, -1.2, 21.45], [-1.336, 2.878, 21.472], [-1.337, 0.162, 21.478], [-3.688, 1.523, 21.476]]}, "structure_relaxed_in_r2scan": {"lattice_angstrom": [[0.0, 5.448, 0.0], [-4.718, -2.724, 0.0], [-2.112, -0.336, 38.132]], "species": ["Zn", "Zn", "Zn", "V", "Zn", "Zn", "Zn", "N", "N", "N", "Ga", "Ga", "Ga", "N", "N", "N", "Al", "Al", "Al", "N", "N", "N", "Ga", "Ga", "Ga", "N", "N", "N", "Al", "Al", "Al", "N", "N", "N", "Ga", "Ga", "Ga", "N", "N", "N", "Al", "Al", "Al", "N", "N", "N", "Ga", "Ga", "Ga", "N", "N", "N", "Al", "Al", "Al", "N", "N", "N", "V", "Ga", "Ga", "V", "Zn", "Zn", "Zn", "Zn", "Zn", "Zn", "V", "V", "Zn", "Zn", "Zn", "V", "Zn", "Zn", "Zn", "V", "Zn", "Zn", "Zn"], "cartesian_positions_angstrom": [[-0.868, 0.457, -14.495], [-3.128, -1.004, -14.484], [-0.726, 3.215, -14.492], [-3.145, 1.805, -14.504], [-4.402, 2.64, -12.415], [-3.23, 0.313, -12.411], [-1.807, 2.484, -12.412], [-4.71, -2.721, -10.492], [-1.571, 2.713, -10.491], [-3.152, 0.002, -10.49], [-1.571, 4.538, -9.896], [0.001, 1.814, -9.862], [-3.144, 1.814, -9.816], [-1.572, 4.539, -7.899], [0.0, 1.814, -7.882], [-3.144, 1.814, -7.863], [-1.567, 2.728, -7.322], [-0.006, -0.001, -7.322], [-3.142, -0.008, -7.322], [-3.144, -0.003, -5.418], [-0.001, -0.001, -5.418], [-1.572, 2.725, -5.418], [-4.718, -0.909, -4.768], [-1.572, 4.54, -4.766], [-3.145, 1.815, -4.771], [-4.718, -0.908, -2.798], [-1.573, 4.54, -2.798], [-3.145, 1.816, -2.798], [-3.145, 0.0, -2.226], [0.0, 0.0, -2.226], [-1.573, 2.724, -2.226], [-3.145, 0.0, -0.334], [0.0, 0.0, -0.334], [-1.573, 2.724, -0.334], [-4.718, -0.908, 0.334], [-1.573, 4.54, 0.334], [-3.145, 1.816, 0.334], [-4.718, -0.908, 2.3], [-1.573, 4.54, 2.3], [-3.145, 1.816, 2.3], [-3.145, 0.0, 2.872], [0.0, 0.0, 2.872], [-1.573, 2.724, 2.872], [-3.151, 0.009, 4.767], [-0.004, 0.008, 4.772], [-1.577, 2.732, 4.774], [-4.719, -0.897, 5.427], [-1.581, 4.552, 5.425], [-3.151, 1.821, 5.428], [-4.721, -0.887, 7.394], [-3.156, 1.827, 7.396], [-1.588, -0.884, 7.393], [-4.725, -2.703, 7.954], [-3.158, 0.02, 7.986], [-1.582, 2.741, 7.945], [-0.03, 5.474, 9.841], [-1.591, 2.766, 9.824], [-3.116, -0.003, 9.913], [-1.546, 4.541, 10.464], [-3.149, 1.869, 10.665], [-0.042, 1.842, 10.672], [-2.903, -0.09, 12.455], [-0.599, 4.024, 12.833], [-2.963, 2.694, 12.945], [-0.572, 1.235, 12.952], [-2.199, 1.279, 14.926], [-4.545, -0.065, 14.968], [-2.195, 4.026, 14.985], [-4.613, 2.554, 15.083], [-0.481, 4.283, 17.112], [-2.907, 0.088, 17.121], [-2.864, 2.807, 17.132], [-0.562, 1.478, 17.127], [-2.122, 1.438, 19.299], [-4.463, -2.609, 19.32], [-4.474, 0.095, 19.299], [-2.112, -1.27, 19.3], [-3.686, -1.263, 21.456], [-1.326, 2.821, 21.465], [-1.333, 0.108, 21.47], [-3.677, 1.469, 21.47]]}}, {"contact_face": "(100)", "contact_strains_percent": [1.9, -1.9], "area_angstrom2": 42.8, "formula": "Al20Ga20N44V12Zn35", "electron_barrier_eV": 1.16, "hole_barrier_eV": 3.02, "interface_energy_J_per_m2": 1.08, "rough_electron_barrier_at_the_opposite_face_eV": 3.02, "k_mesh": [6, 4, 1], "largest_force_eV_per_angstrom": 0.089, "relaxation_settled": true, "thickest_mixed_layer_angstrom": 0.0, "contact_atoms": 47, "contact_atoms_over_3.6_angstrom_from_the_semiconductors": 30, "structure_from_the_learned_potential": {"lattice_angstrom": [[0.0, 5.448, 0.0], [-7.864, -2.724, 0.0], [2.625, 1.359, 36.956]], "species": ["V", "V", "V", "Zn", "Zn", "Zn", "Zn", "Zn", "Zn", "Zn", "Zn", "N", "N", "N", "N", "N", "Ga", "Ga", "Ga", "Ga", "Ga", "N", "N", "N", "N", "N", "Al", "Al", "Al", "Al", "Al", "N", "N", "N", "N", "N", "Ga", "Ga", "Ga", "Ga", "Ga", "N", "N", "N", "N", "N", "Al", "Al", "Al", "Al", "Al", "N", "N", "N", "N", "N", "Ga", "Ga", "Ga", "Ga", "Ga", "N", "N", "N", "N", "N", "Al", "Al", "Al", "Al", "Al", "N", "N", "N", "N", "N", "Ga", "Ga", "Ga", "Ga", "Ga", "Al", "N", "N", "N", "N", "N", "Al", "Al", "Al", "Al", "N", "N", "N", "N", "V", "V", "Zn", "Zn", "V", "Zn", "Zn", "Zn", "Zn", "Zn", "Zn", "Zn", "V", "V", "V", "Zn", "Zn", "Zn", "Zn", "Zn", "Zn", "Zn", "Zn", "Zn", "V", "V", "V", "Zn", "Zn", "Zn", "Zn", "Zn", "Zn", "Zn", "Zn", "Zn"], "cartesian_positions_angstrom": [[-2.657, 1.478, -14.49], [-7.866, 1.215, -14.492], [-5.214, -1.249, -14.49], [-2.6, 4.171, -14.367], [-5.27, 1.445, -14.369], [-7.867, -1.456, -14.334], [-6.407, -0.039, -12.478], [-1.462, 2.677, -12.478], [-3.417, 0.181, -12.43], [-4.449, 2.904, -12.432], [-0.001, 5.122, -12.34], [-6.297, -0.0, -10.514], [-1.568, 2.723, -10.513], [-3.169, -0.004, -10.505], [-4.696, 2.721, -10.505], [-0.001, 0.004, -10.46], [-6.272, 1.814, -9.862], [-1.592, 4.537, -9.862], [-4.733, -0.912, -9.848], [-3.132, 1.812, -9.848], [-0.0, 1.824, -9.852], [-6.284, 1.814, -7.899], [-1.579, 4.538, -7.899], [-4.721, -0.91, -7.891], [-3.142, 1.814, -7.89], [0.0, 1.818, -7.893], [0.0, 5.446, -7.33], [-4.717, 2.722, -7.318], [-3.147, -0.001, -7.318], [-6.292, 0.0, -7.317], [-1.572, 2.725, -7.317], [-6.292, 0.001, -5.425], [-3.147, -0.0, -5.425], [-4.719, 2.724, -5.425], [-0.001, -0.0, -5.432], [-1.574, 2.724, -5.425], [-7.864, -0.909, -4.762], [-4.719, -0.908, -4.761], [-6.292, 1.817, -4.762], [-1.572, 4.541, -4.762], [-3.146, 1.816, -4.761], [-7.864, -0.908, -2.798], [-4.718, -0.908, -2.798], [-6.291, 1.816, -2.798], [-1.573, 4.54, -2.798], [-3.145, 1.816, -2.798], [-6.291, 0.0, -2.226], [-3.145, 0.0, -2.226], [-4.718, 2.724, -2.226], [0.0, 0.0, -2.226], [-1.573, 2.724, -2.226], [-6.291, 0.0, -0.334], [-3.145, 0.0, -0.334], [-4.718, 2.724, -0.334], [0.0, 0.0, -0.334], [-1.573, 2.724, -0.334], [-7.864, -0.908, 0.334], [-4.718, -0.908, 0.334], [-6.291, 1.816, 0.334], [-1.573, 4.54, 0.334], [-3.145, 1.816, 0.334], [-7.864, -0.908, 2.3], [-4.718, -0.908, 2.3], [-6.291, 1.816, 2.3], [-1.573, 4.54, 2.3], [-3.145, 1.816, 2.3], [-6.291, 0.0, 2.872], [-3.145, 0.0, 2.872], [-4.718, 2.724, 2.872], [0.0, 0.0, 2.872], [-1.573, 2.724, 2.872], [-6.294, 0.004, 4.782], [-3.149, -0.001, 4.78], [-4.717, 2.723, 4.78], [-0.001, 0.002, 4.792], [-1.572, 2.727, 4.782], [-7.864, -0.899, 5.408], [-4.723, -0.909, 5.417], [-6.283, 1.817, 5.41], [-1.582, 4.541, 5.41], [-3.142, 1.814, 5.418], [-0.001, 0.002, 7.836], [-4.733, -0.914, 7.389], [-3.13, 1.81, 7.39], [-0.0, 1.817, 7.418], [-1.576, 4.546, 7.427], [-6.288, 1.822, 7.427], [-4.692, 2.729, 7.958], [-3.173, 0.004, 7.959], [-6.292, -0.005, 7.976], [-1.573, 2.719, 7.977], [-4.486, 2.671, 9.85], [-3.383, -0.055, 9.851], [-6.318, 0.064, 9.864], [-1.548, 2.786, 9.865], [-3.006, 3.704, 10.567], [-4.857, 0.983, 10.569], [-5.72, -1.662, 10.919], [-2.146, 1.057, 10.921], [-7.863, -0.014, 10.953], [-0.001, 5.335, 11.13], [-1.4, 4.087, 12.948], [-6.465, 1.36, 12.948], [-3.898, 1.4, 12.996], [-3.963, -1.327, 12.995], [-6.579, -1.311, 13.164], [-1.283, 1.415, 13.165], [-5.248, 2.738, 15.004], [-2.617, 0.018, 15.006], [-7.863, 0.061, 14.994], [-5.223, 0.034, 14.921], [-2.643, 2.76, 14.922], [-0.002, 5.438, 14.918], [-6.554, -1.333, 16.849], [-3.927, 1.384, 16.859], [-1.31, 4.118, 16.859], [-3.936, 4.104, 16.857], [-1.305, 1.395, 16.848], [-6.549, 1.388, 16.863], [-5.244, 2.743, 18.747], [-2.617, 0.026, 18.733], [-7.864, 0.027, 18.737], [-5.243, 0.008, 18.747], [-2.624, 2.758, 18.746], [0.001, 5.486, 18.745], [-6.546, -1.351, 20.667], [-3.921, 1.357, 20.602], [-1.32, 4.16, 20.624], [-3.935, 4.093, 20.664], [-1.298, 1.432, 20.626], [-6.56, 1.356, 20.603]]}, "structure_relaxed_in_r2scan": {"lattice_angstrom": [[0.0, 5.448, 0.0], [-7.864, -2.724, 0.0], [2.603, 1.462, 36.938]], "species": ["V", "V", "V", "Zn", "Zn", "Zn", "Zn", "Zn", "Zn", "Zn", "Zn", "N", "N", "N", "N", "N", "Ga", "Ga", "Ga", "Ga", "Ga", "N", "N", "N", "N", "N", "Al", "Al", "Al", "Al", "Al", "N", "N", "N", "N", "N", "Ga", "Ga", "Ga", "Ga", "Ga", "N", "N", "N", "N", "N", "Al", "Al", "Al", "Al", "Al", "N", "N", "N", "N", "N", "Ga", "Ga", "Ga", "Ga", "Ga", "N", "N", "N", "N", "N", "Al", "Al", "Al", "Al", "Al", "N", "N", "N", "N", "N", "Ga", "Ga", "Ga", "Ga", "Ga", "Al", "N", "N", "N", "N", "N", "Al", "Al", "Al", "Al", "N", "N", "N", "N", "V", "V", "Zn", "Zn", "V", "Zn", "Zn", "Zn", "Zn", "Zn", "Zn", "Zn", "V", "V", "V", "Zn", "Zn", "Zn", "Zn", "Zn", "Zn", "Zn", "Zn", "Zn", "V", "V", "V", "Zn", "Zn", "Zn", "Zn", "Zn", "Zn", "Zn", "Zn", "Zn"], "cartesian_positions_angstrom": [[-2.612, 1.463, -14.526], [-7.849, 1.18, -14.5], [-5.212, -1.246, -14.526], [-2.594, 4.154, -14.378], [-5.235, 1.44, -14.379], [-7.844, -1.474, -14.354], [-6.364, -0.07, -12.462], [-1.48, 2.658, -12.458], [-3.374, 0.226, -12.429], [-4.507, 2.977, -12.421], [-0.01, 5.108, -12.347], [-6.295, 0.002, -10.499], [-1.569, 2.727, -10.498], [-3.166, 0.002, -10.494], [-4.699, 2.727, -10.491], [-0.002, 0.007, -10.459], [-6.275, 1.817, -9.866], [-1.591, 4.542, -9.865], [-4.73, -0.906, -9.848], [-3.135, 1.817, -9.851], [-0.0, 1.826, -9.855], [-6.286, 1.818, -7.885], [-1.578, 4.542, -7.885], [-4.721, -0.906, -7.874], [-3.143, 1.818, -7.875], [-0.0, 1.82, -7.879], [0.0, 5.449, -7.331], [-4.717, 2.725, -7.32], [-3.147, 0.002, -7.319], [-6.292, 0.004, -7.32], [-1.572, 2.727, -7.32], [-6.291, 0.002, -5.416], [-3.145, 0.001, -5.416], [-4.718, 2.725, -5.416], [-0.0, 0.001, -5.423], [-1.572, 2.726, -5.416], [-7.864, -0.908, -4.77], [-4.718, -0.907, -4.769], [-6.292, 1.818, -4.769], [-1.572, 4.542, -4.769], [-3.145, 1.817, -4.769], [-7.864, -0.908, -2.798], [-4.718, -0.908, -2.798], [-6.291, 1.816, -2.798], [-1.573, 4.54, -2.798], [-3.145, 1.816, -2.798], [-6.291, 0.0, -2.226], [-3.145, 0.0, -2.226], [-4.718, 2.724, -2.226], [0.0, 0.0, -2.226], [-1.573, 2.724, -2.226], [-6.291, 0.0, -0.334], [-3.145, 0.0, -0.334], [-4.718, 2.724, -0.334], [0.0, 0.0, -0.334], [-1.573, 2.724, -0.334], [-7.864, -0.908, 0.334], [-4.718, -0.908, 0.334], [-6.291, 1.816, 0.334], [-1.573, 4.54, 0.334], [-3.145, 1.816, 0.334], [-7.864, -0.908, 2.3], [-4.718, -0.908, 2.3], [-6.291, 1.816, 2.3], [-1.573, 4.54, 2.3], [-3.145, 1.816, 2.3], [-6.291, 0.0, 2.872], [-3.145, 0.0, 2.872], [-4.718, 2.724, 2.872], [0.0, 0.0, 2.872], [-1.573, 2.724, 2.872], [-6.294, -0.015, 4.775], [-3.143, -0.023, 4.772], [-4.72, 2.702, 4.772], [-0.0, -0.016, 4.772], [-1.569, 2.709, 4.776], [-7.864, -0.932, 5.433], [-4.721, -0.93, 5.421], [-6.296, 1.8, 5.434], [-1.568, 4.524, 5.436], [-3.142, 1.793, 5.421], [0.001, -0.04, 8.02], [-4.732, -0.956, 7.38], [-3.132, 1.767, 7.38], [-0.0, 1.767, 7.407], [-1.567, 4.507, 7.416], [-6.297, 1.784, 7.413], [-4.703, 2.676, 7.951], [-3.161, -0.048, 7.955], [-6.297, -0.043, 7.957], [-1.568, 2.68, 7.958], [-4.528, 2.553, 9.834], [-3.341, -0.172, 9.84], [-6.307, -0.004, 9.85], [-1.563, 2.713, 9.849], [-3.027, 3.536, 10.549], [-4.836, 0.818, 10.54], [-5.706, -1.817, 10.993], [-2.163, 0.913, 10.998], [-7.863, -0.098, 10.918], [-0.005, 5.248, 10.862], [-1.381, 4.191, 12.874], [-6.489, 1.46, 12.872], [-3.888, 1.588, 12.936], [-3.971, -1.137, 12.945], [-6.586, -1.217, 13.136], [-1.267, 1.51, 13.134], [-5.242, 2.845, 14.949], [-2.62, 0.138, 14.951], [-7.86, 0.171, 14.926], [-5.225, 0.156, 14.878], [-2.637, 2.883, 14.882], [0.002, 5.544, 14.881], [-6.556, -1.231, 16.796], [-3.931, 1.489, 16.814], [-1.312, 4.213, 16.81], [-3.934, 4.214, 16.806], [-1.303, 1.497, 16.8], [-6.558, 1.485, 16.815], [-5.246, 2.856, 18.683], [-2.621, 0.115, 18.687], [-7.862, 0.112, 18.695], [-5.242, 0.104, 18.697], [-2.622, 2.85, 18.697], [-0.001, 5.574, 18.694], [-6.546, -1.274, 20.607], [-3.931, 1.455, 20.538], [-1.319, 4.248, 20.569], [-3.938, 4.178, 20.61], [-1.304, 1.524, 20.568], [-6.555, 1.451, 20.54]]}}], "notes_on_the_results": {"notes": ["in cell 2 the two interfaces together hold much more N than the semiconductor's formula gives, as the search could add and remove atoms; a real contact with less N to draw on could have another barrier", "the search could add or remove atoms at the chemical potentials given, as if from a reservoir, and the interface energy includes what that gained; had the two crystals been their only source, with pure elements left over or the alloy's proportions shifted, the same cells would give 1.41 J/m², or less if those elements reacted in turn"]}, "run_times": ["structure search with the learned potential PET-MAD, 2 runs (81 to 131 atoms): 367 to 501 s each on 16 vCPUs (AMD EPYC, Intel Xeon).", "r²SCAN relaxation in our DFT code, 2 runs (81 to 131 atoms): 183 to 389 s each on 16 vCPUs (Intel Xeon).", "r²SCAN single point in our DFT code (81 atoms): 571 s on 16 vCPUs (Intel Xeon).", "r²SCAN single point in our DFT code (131 atoms): 286 s on 16 vCPUs (Intel Xeon)."]}